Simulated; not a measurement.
{"formula": "Ba3LaNb3O12", "space_group": "R3m", "property": "refractive index and optical absorption", "method": {"name": "r²SCAN by independent particles, moved to HSE06's gap, without excitons, local fields, phonons or spin–orbit coupling", "program": "dft", "known_error": "In our tests on 54 crystals with direct gaps over 1.2 eV, it missed the refractive index measured below the gap by 3% on average, while Abbe numbers were about a quarter too high, and absorption near the edge was often only half the measured."}, "notes": ["r²SCAN misplaces the f levels of La, so the transitions from or to them are unreliable.", "The onsets share the error of HSE06's gap. In our tests on 35 oxides of early transition metals to which it gave over 4 eV, HSE06's gap was always wider than the measured one, mostly an edge of absorption, by 1.0 eV on average.", "The remaining notes are on the crystal's structure and ground state.", "In a wide-gap oxide of Ti, V, Nb, Ta, Mo or W, the gap in r²SCAN is typically 0 to 15% below the measured edge of absorption, by our tests."], "values": {"refractive_index_at_long_wavelengths": 2.18, "electronic_permittivity": 4.77, "refractive_index_at_589_nm": 2.25, "refractive_index_at_589_nm_by_polarisation": {"across c": 2.27, "along c": 2.2}, "birefringence_at_long_wavelengths": 0.066, "birefringence_at_589_nm": 0.071, "abbe_number": 26, "onset_of_direct_absorption_at_1_per_μm_eV": 4.53, "onset_above_band_gap_eV": 0.29, "onset_of_direct_absorption_at_10_per_μm_eV": 4.67, "direct_absorption_at_589_nm_per_μm": 0, "efficiency_of_an_ideal_solar_cell_0.5_μm_thick_by_direct_absorption_percent": 0.0}, "measured": ["Measured on Ba3La(NbO4)3 (phase not stated): refractive index 2.104 (at 589 nm, least principal value).", "Measured on Ba3La(NbO4)3 (phase not stated): refractive index 2.27 (at 589 nm, middle principal value)."], "structure": {"cell": {"a": 5.757, "c": 27.618}, "sites": [["Ba", "3a", 0, 0, 0], ["Ba", "3a", 0, 0, 0.157], ["Ba", "3a", 0, 0, 0.5785], ["La", "3a", 0, 0, 0.4326], ["Nb", "3a", 0, 0, 0.2896], ["Nb", "3a", 0, 0, 0.7134], ["Nb", "3a", 0, 0, 0.8646], ["O", "9b", 0.1639, 0.8361, 0.3292], ["O", "9b", 0.1671, 0.8329, 0.4977], ["O", "9b", 0.1652, 0.8348, 0.7445], ["O", "9b", 0.1679, 0.8321, 0.9129]], "relaxed_in": "r²SCAN", "starting_structure": "a calculated one from the Alexandria database"}, "ground_state": {"method": "r²SCAN", "program": "dft", "energy_above_hull_meV_per_atom": 49, "magnetic_order": "none"}, "notes_on_the_results": {"notes": ["Every transition is moved up by 0.95 eV, which makes the least direct gap 4.24 eV, as in HSE06. That is also its band gap.", "The transition across r²SCAN's least direct gap, at Γ, is forbidden or nearly so: its Kane energy 2|p|²/m is under 0.01 eV. The first transition at that point whose mean Kane energy is 1 eV or more lies 0.34 eV higher.", "The polarisations' onsets lie close together: their spread, from where one reaches 1 per μm to where all do, is 0.06 eV.", "Up to 11 eV, the mean ε₂, smoothed by 0.1 eV, has peaks of 7.1 at 6.5 eV and 5.9 at 9.9 eV."]}, "run_times": {"this_property": ["HSE06 single point with band energies (19 atoms, 25 k-points, bands at 4 k-points): 31 s on 16 vCPUs (AMD EPYC).", "r²SCAN single point with independent-particle optics (19 atoms, 64 k-points, 175 bands, k·p interpolation between the k-points): 58 s on 4 vCPUs (AMD EPYC).", "r²SCAN single point with independent-particle optics (19 atoms, 64 k-points, 1 k-point for the optics, 73 empty bands): 22 s on 4 vCPUs (AMD EPYC).", "Together these used 14 vCPU-minutes."]}}